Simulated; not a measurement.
{"formula": "InSbS", "space_group": "C2/m", "property": "point defect", "of": {"defect": "Br on S's site"}, "method": {"name": "r²SCAN+rVV10 supercell at one k-point, searched from several starting structures in PBEsol, corrected for its size, and set against HSE06's band edges", "program": "VASP 6.6.1, with our DFT code for the band edges and the permittivity, and pydefect 0.10.1 for the correction", "known_error": "Twenty donors' levels were 0.15 eV from measured ones on average, but the seven deeper than 0.1 eV were 0.4 off and the worst 1.4; formation energies were 0.5 eV off for Schottky and Frenkel pairs, nearly all in halides, and a like calculation of neutral oxygen vacancies was 0.8 eV off."}, "notes": ["Charges from +1 to −3 were calculated, in a supercell of 48 atoms whose images lie 11.2 Å apart. There, at one mean-value k-point, away from Γ, VASP relaxed 20 defect structures with PBEsol, and then, with r²SCAN+rVV10, the best at each charge that the defect held. A relaxation stops, often at its first step in the second functional, once it is predicted to gain under 4 meV more in the first or 8 meV in the second, and that gain is counted. One that runs out of steps may have up to 50 meV left. The size correction (after Kumagai and Oba) uses a static permittivity of 7.8 to 12.8 by axis.", "Only the nearest neighbours are listed, so longer bonds may be left out.", "The remaining notes are on the crystal's structure and ground state.", "Without spin–orbit coupling, a narrow gap in r²SCAN+rVV10 of a compound of Sb, Te, Hg or Tl can be too wide as well as too narrow."], "caution": "Some of these results are doubtful; see the notes after them.", "structure": {"cell": {"a": 12.235, "b": 3.984, "c": 7.87, "beta": 112.81}, "sites": [["In", "4i", 0.176, 0, 0.1063], ["Sb", "4i", 0.1584, 0, 0.448], ["S", "4i", 0.3891, 0, 0.1122]], "relaxed_in": "r²SCAN+rVV10", "starting_structure": "a calculated one from the Alexandria database"}, "values": {"host_band_gap_eV": 1.41, "stable_charges": [1, -1], "further_charges_may_be_stable": true, "transition_levels": [{"charges": "+1/-1", "above_valence_band_eV": 1.05, "below_conduction_band_eV": 0.36}], "formation_energy_with_fermi_level_at_valence_band_top_eV": {"+1": -0.01, "0": 1.05, "-1": 2.09, "-2": 3.6, "-3": 5.12}, "formation_energy_with_fermi_level_in_mid_gap_eV": 0.69, "growth_for_these_energies": {"favours_the_defect": "most", "chemical_potentials_from_elements_at_0_K_eV": {"Br": -1.22, "S": -1.02}, "in_equilibrium_with": ["the phases into which the crystal would decompose, in its place", "elemental Sb", "solid In₂S₃ from the Materials Project", "solid InSb from the Materials Project", "solid InSBr (structure by analogy)"]}, "capture_of_a_carrier": {"charge_before": -1, "captures": "hole", "zero_phonon_line_eV": 1.04, "relaxation_energy_eV": 0.31, "mean_phonon_energy_meV": 17, "huang_rhys_factor": null, "classical_barrier_to_nonradiative_capture_eV": 0.43, "emission_peak_if_radiative_eV": 0.73, "emission_width_at_300_K_eV": 0.3}}, "ground_state": {"method": "r²SCAN+rVV10", "program": "our DFT code", "energy_above_hull_meV_per_atom": 57, "magnetic_order": "none"}, "notes_on_the_results": {"notes": ["Aligned by the mean electrostatic potential, HSE06's valence-band top lies 0.14 eV below r²SCAN+rVV10's, and its conduction-band bottom 0.17 eV above r²SCAN+rVV10's, whose gap is 1.09 eV with the supercell's settings. These values leave out spin–orbit coupling, which narrows the ground state's gap by 0.06 eV. Unless it is said below, a deep level stays put while those edges move, so its depth changes by that edge's shift.", "The level (+1/−1) takes more than one electron at once, but there the charge 0 lies 0.01 eV higher, so near that a negative U isn't shown.", "At a charge of +1, it has 3 In at 2.81 to 2.87 Å, where S had 3 In at 2.55 to 2.59 Å. At a charge of −1, it has 3 In at 2.76 to 3.19 Å, where S had 3 In at 2.55 to 2.59 Å, and lies 0.6 Å off the site.", "At a charge of −3 it or the atoms near it can rearrange, but the best such structure that was found misses being stable by 0.21 eV where it comes nearest: it has 3 In at 2.70 to 3.25 Å, where S had 3 In at 2.55 to 2.59 Å, and lies 0.5 Å off the site, and 2 In atoms have moved 0.6 to 0.7 Å off their sites.", "These energies put the crystal 42 meV per atom above its competing phases of other formulas, so it is taken as level with them, which narrows the chemical potentials' range or fixes them.", "At a charge of −1 the defect can capture a hole from the valence-band top, which frees 1.04 eV. The atoms then move, by 14.3 amu^½ Å in mass-weighted distance, and give 0.31 eV to phonons, so the emission peaks at 0.73 eV. Of that relaxation, 0.04 eV is the correction for the cell's size, mostly for the ions' polarisation beyond it. The motion and its forces are only those within the cell. By the forces that set off that motion, the phonons' mean energy is 17 meV, and so the Huang–Rhys factor is 19. That makes the band 0.17 eV wide at half its height in the cold, and 0.30 eV at 300 K. The two states' parabolas cross 0.43 eV up, which is the classical barrier to capture without light. Any error in HSE06's gap passes into these energies. This capture is at the level (0/−1), 1.04 eV above the valence-band top and 0.36 eV below the conduction-band bottom. That isn't among the levels above, since the state at a charge of 0 misses being stable by 0.01 eV where it comes nearest. In that state, with one unpaired electron and 39% of the atoms' spin on one In and one Sb, it has 3 In at 2.78 to 3.30 Å, where S had 3 In at 2.55 to 2.59 Å, and one In atom has moved 0.8 Å away from the defect's site. Stiff modes rule the phonons' mean energy, and far softer ones the atoms' motion, so that Huang–Rhys factor can't be trusted. In our tests in GaN, this method's emission peaks were 0.15 to 0.9 eV too low.", "Br₂ is taken as no richer than at 1000 K and 1 bar, and all else is at 0 K. With the Fermi level less than 0.01 eV above the valence-band top its energy is below zero, so it would form until it had pushed the Fermi level back.", "The remaining notes are on the crystal's structure and ground state.", "The crystal lies 57 meV per atom above another structure of this formula, one from our own calculations in space group Pnma."]}, "run_times": {"this_property": ["Our DFT code, r²SCAN single point, 2 runs (6 atoms): 3 s (60 k-points) and 10 s (240 k-points) on 4 vCPUs.", "Our DFT code, r²SCAN single point with band energies (6 atoms, 60 k-points, bands at 114 k-points): 4 s on 16 vCPUs (AMD EPYC).", "Our DFT code, r²SCAN single point with band energies, 4 runs (6 atoms): from 3 s (60 k-points, bands at 11 k-points) to 12 s (108 k-points, bands at 4 k-points) on 4 vCPUs, summing to 24 s.", "Our DFT code, HSE06 single point with band energies (6 atoms, 108 k-points, bands at 5 k-points): 82 s on 16 vCPUs (AMD EPYC).", "Our DFT code, r²SCAN DFPT Γ-point phonons, permittivity and Born charges with their ground state (6 atoms, 108 k-points, further k-points of its own for the field's response): 32 s on 16 vCPUs (AMD EPYC).", "pydefect, finite-size charge corrections, 23 runs: 2 to 4 s each on 4 vCPUs, summing to 54 s.", "Its runs, timed or not, include those on the perfect crystal, and any on an element, but not those behind its hull of competing phases."]}}